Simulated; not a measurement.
{"formula": "EuYNi2Ge4", "space_group": "Amm2", "property": "electric field gradients and quadrupole couplings", "method": {"name": "r²SCAN", "program": "our DFT code", "known_error": "In our tests on 74 crystals, none a known magnet or with a U, 83 quadrupole couplings lay typically 10% from the measured ones, but small ones can be far off, and in four salts with nearly degenerate d orbitals Fe's Mössbauer splittings were mostly 1.6 to 3 times too large."}, "notes": ["The gradients are for atoms at rest. Vzz is the tensor's principal value of largest size. A coupling is the size of eQVzz/h, for the isotope's tabulated quadrupole moment Q (Stone, IAEA, INDC(NDS)-0833, 2021). A site's number counts its element's sites in the structure's order.", "Spin–orbit coupling is left out, which can move the gradients at and beside Eu. In our tests it moved some heavy elements' by next to nothing, and Bi's in Bi₂Se₃ by over half.", "We haven't compared a gradient at Eu with measurement, so the known error doesn't cover it.", "The gradients are those of the magnetic state, whose order, uneven filling of the orbitals or slight distortion can give a site a gradient or an asymmetry that the structure's symmetry forbids. Where it makes a site's atoms differ, the largest is given. An NQR line leaves out the hyperfine field of that order, which would split it.", "The remaining notes are on the crystal's structure and ground state.", "r²SCAN puts Eu's filled 4f levels too high, which narrows the gap of a compound of divalent Eu or closes it, and its volume can be 5% too small. It also binds trivalent Eu too weakly, by about 0.6 eV for each Eu atom beyond its usual error, in our test against measurement.", "r²SCAN can choose the wrong magnetic order in a metal."], "caution": "Some of these results are doubtful; see the notes after them.", "values": {"sites": {"Eu": {"Vzz_1e21_V_per_m2": 5.91, "asymmetry": 0.32, "Vzz_axis": "along c", "isotope": "151Eu", "quadrupole_coupling_size_MHz": 129, "highest_NQR_line_MHz": 38.0}, "Y": {"Vzz_1e21_V_per_m2": 2.28, "asymmetry": 0.72}, "Ni1": {"Vzz_1e21_V_per_m2": -1.66, "asymmetry": 0.94, "isotope": "61Ni", "quadrupole_coupling_size_MHz": 6.52, "highest_NQR_line_MHz": 3.71}, "Ni2": {"Vzz_1e21_V_per_m2": 1.39, "asymmetry": 0.94, "isotope": "61Ni", "quadrupole_coupling_size_MHz": 5.46, "highest_NQR_line_MHz": 3.11}, "Ge1": {"Vzz_1e21_V_per_m2": -9.48, "asymmetry": 0.35, "isotope": "73Ge", "quadrupole_coupling_size_MHz": 44.9, "highest_NQR_line_MHz": 7.41}, "Ge2": {"Vzz_1e21_V_per_m2": 7.81, "asymmetry": 0.22, "isotope": "73Ge", "quadrupole_coupling_size_MHz": 37.0, "highest_NQR_line_MHz": 6.14}, "Ge3": {"Vzz_1e21_V_per_m2": 6.85, "asymmetry": 0.27, "isotope": "73Ge", "quadrupole_coupling_size_MHz": 32.5, "highest_NQR_line_MHz": 5.38}, "Ge4": {"Vzz_1e21_V_per_m2": -9.19, "asymmetry": 0.25, "isotope": "73Ge", "quadrupole_coupling_size_MHz": 43.5, "highest_NQR_line_MHz": 7.22}}}, "structure": {"cell": {"a": 4.125, "b": 4.193, "c": 16.782}, "sites": [["Eu", "2a", 0, 0, 0], ["Y", "2b", 0.5, 0, 0.2177], ["Ni", "2a", 0, 0, 0.7867], ["Ni", "2b", 0.5, 0, 0.4254], ["Ge", "2a", 0, 0, 0.3566], ["Ge", "2a", 0, 0, 0.651], ["Ge", "2b", 0.5, 0, 0.5648], ["Ge", "2b", 0.5, 0, 0.8563]], "relaxed_in": "r²SCAN", "starting_structure": "a calculated one from the Open Quantum Materials Database"}, "ground_state": {"method": "r²SCAN", "program": "our DFT code", "energy_above_hull_meV_per_atom": 0, "magnetic_order": "antiferromagnetic"}, "notes_on_the_results": {"notes": ["The gradient at Ni1 and Ni2 is less sure than the known error says. In our repeats of gradients over 0.3 × 10²¹ V/m² that passed our other checks, our DFT code's and VASP's sizes differed by over a quarter at 17 of 48 sites of Ni and 12 of 44 of Ir, against 4% of all others.", "At Y, Ni1, Ni2, Ge1, Ge2, Ge3 and Ge4, a coarser mesh of k-points may change the gradient by up to a quarter, or by 0.04 × 10²¹ V/m² where it is small.", "Where the asymmetry is near 1, Vzz's sign and axis say little."]}, "run_times": {"this_property": ["Our DFT code, r²SCAN single point with electric field gradients, 2 runs (16 atoms, spin-polarised): 5.3 min (720 k-points) and 8.4 min (288 k-points) on 16 vCPUs."]}}